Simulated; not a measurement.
{"title": "Selective deposition: a molecule's loss from a full layer of SiMe₃Cl [chlorotrimethylsilane] on bare W(110), by heat", "notation": "A star marks what is bound to the surface. Where an atom or a bond is called the face's, it may be the layer's.", "scope": "Only a few sorts of loss were searched, and “the by-product” is whatever leaves the layer. The molecule's going back as it came isn't among them. What a scission leaves on the metal wasn't followed further.", "series": [{"series": "Selective deposition: a molecule's loss from a layer of SiMe₃Cl [chlorotrimethylsilane] on each surface, by heat", "what_changes": "the surface"}, {"series": "Selective deposition: a molecule's loss from a layer of each inhibitor on bare W(110), by heat", "what_changes": "the inhibitor"}], "method": {"slab": "The slab was cut from the bulk crystal, with 4 atomic layers. The lowest 2 are held at the bulk's places. Its pattern was then repeated in a wider cell. It carries a layer of SiC₃H₉ and Cl from SiMe₃Cl, held by Si–W bonds (SiMe₃Cl → SiC₃H₉* + Cl*), with 3 in the cell, or 2.0 per nm². Learned potentials proposed that packing, and it's full by our own criterion. For each sort of loss up to three molecules were tried, from the half that the potential finds better held (or the nearest pairs, for a disulfide), and the easiest is given. A weaker one may go sooner, and the last ones later. For this record DFT relaxed all but the 42 held atoms of the slab's 126 (W₈₄Si₃C₉H₂₇Cl₃), in a periodic cell of 12.94 by 12.94 Å at 118° (1.48 nm²) that is 27.5 Å high.", "dft": "Plane-wave PAW DFT, with a cutoff of 510 eV (around which the plane waves fade out), a 2×2 mesh of k-points shifted from Γ by 0.5 and 0.5 of a step, Gaussian smearing of 0.2 eV and a dipole correction. Structures were converged on r²SCAN+rVV10's own forces, to 0.03 eV/Å unless a doubt says otherwise, by our optimiser, in which a learned potential only chooses the next point. Each energy is then a single point with a search for lower electronic states, magnetic ones included. The values in optB88-vdW, rev-vdW-DF2 and RPBE are such single points on r²SCAN+rVV10's structures, and not those methods' own minima or saddles. RPBE has no dispersion term, so can put a state that dispersion binds, as it does a large adsorbed molecule, far too high.", "search_for_reactions": "The sorts of reaction were chosen by rule, from the molecule's groups and the face's sites. Each was searched with the potential PET-MAD (PET-MAD-S 1.6, learned from r²SCAN without spin), with D3(BJ) added, from many conformers at a few sites of each kind, by climbing from half-made bonds and by driving them. DFT followed the likeliest paths of the likeliest sorts, going by their tops and by how firmly their products are held. A product is its own path's, and a lower one may lie at another site. A saddle has a negative curvature in DFT, and was followed down on both sides. No barrier was searched for between the layer and a path's own start. A lower path, or another reaction altogether, may exist.", "warnings": "The optimiser's points go through the program's interface for dynamics, which can warn of a trajectory's energy whenever the search jumps to an unrelated structure. A real change of electronic state at a given structure shows against its single point, and is then listed as a doubt.", "states": "All of these are r²SCAN+rVV10's, unless a key names another method. An atom's number is its place in the cell, and a bonded neighbour is any atom within about 1.3 times the sum of the covalent radii, which at a saddle can be a mere contact. Energies count from the surface before the step, with any arriving gas far away. An imaginary wavenumber is from DFT's curvature along a direction that the optimiser's model gave, so its size is a lower limit. The dipole is the whole cell's, and is positive where its positive end is on top. Lists of vibrations hold the other atoms still, and so can give a smaller imaginary one. Positions are those of the molecule and the atoms that hold it, with the vacuum along +z."}, "known_errors": ["This method's transition states missed our check against measurements: r²SCAN+rVV10 put 18 of 19, mostly of small molecules on silicon and metals, lower against the gas than experiments do, and was off by 0.38 eV on average (76% of their mean size, or 3.7 decades in a rate at 250 °C), and rev-vdW-DF2 by 0.30 eV (59%). A second check judged r²SCAN+rVV10's mean errors by pass marks that we fixed beforehand. Its measurements are mostly of small molecules, and its desorptions mostly of weakly bound ones, near 200 K. The 55 free-energy barriers to desorption from metals were 22% off, mostly too high, which passes, but is no better than guessing one value for all (rev-vdW-DF2 was 30% off, mostly too low, and misses). Without Au and Ag r²SCAN+rVV10's error is 32%, which would miss. The 31 on bare oxides and graphite were 18% off, which passes (rev-vdW-DF2 was 29% off, and misses). The 20 prefactors of desorption were 1.5 decades off, mostly too high, which only just passes, but is no better than guessing one value for all. The 16 free-energy barriers to a first reaction on metals were 26% off, mostly too low, which misses (rev-vdW-DF2 was 26% off, mostly too low, and misses). The 14 free-energy barriers to a layer's decomposition on metals were 51% off, mostly too high, which misses, and is no better than guessing one value for all (rev-vdW-DF2 was 50% off, and misses). The worst was four times too high, in a perfect layer that left its fragments no free site, and 3 more layers gave no value. The 10 chances that a precursor reacts at a collision were 4.2 decades off, too high in 8, which misses, and is no better than guessing one value for all (rev-vdW-DF2 was 4.0 decades off, too high in 8, and misses). About half of those references are our estimates from the dose that saturates a face, whereas the calculation is for its best site. The 12 chances that H₂ or CH₄ reacts at a collision with a metal were 1.6 decades off, too high in 12, which passes (rev-vdW-DF2 was 1.0 decades off, too high in 10, and passes). The 43 full layers' densities were 27% off, which misses. On metals the outcome was right for 42 of 43 molecules that react on heating, and 18 of 27 that leave whole, which misses. Another 5 of its slowest cases hadn't ended. No rate was checked for a precursor of Mo, Ru or Hf, on a native oxide, or for any precursor on a layer.", "Outside the rates, energies are electronic ones, extrapolated to no smearing, with no zero-point, thermal or entropy terms and no spin–orbit coupling. They hold for this slab and coverage, and the slab's size wasn't varied for this case.", "The layer is one small, perfect patch, and its neighbours' rearranging adds noise to every energy. A molecule beside a gap, a step or an earlier loss may go much sooner. One that has made further bonds to the face or to its neighbours, which this layer leaves out, may go much later.", "These are calculated steps on ideal slabs, and no forecast of whether or where a film grows, even where the methods agree. A rule that we built on such steps called 22 of 50 published cases of selective deposition rightly (44%), where always saying “no selectivity” gets 25."], "doubts": ["Only the scission of one of each molecule's Si–C bonds was searched. Its other bonds may part far sooner.", "Some of these results are doubtful; see the notes after them."], "reactions": [{"sort": "Si–C scission", "equation": "C₃H₉Si* → CH₃* + C₂H₆Si*", "reacting_bonds": {"where_the_path's_search_began": "with the C brought to a W atom bonded to one C, one Si and ten W, for the first molecule that was tried", "bonds_to_break": ["Si99–C104"], "pairs_that_the_search_drew_together": ["C104–W84"]}, "outcome": "One saddle was found on the path.", "values": [{"quantity": "energy of the highest saddle, from the surface before it", "eV": {"r²SCAN+rVV10": 0.7, "optB88-vdW": 0.7, "rev-vdW-DF2": 0.67, "RPBE": 0.71}, "agreement": "The slab's 3 methods with dispersion agree on the sign, and span 0.03 eV, or 4% of r²SCAN+rVV10's value. RPBE, without dispersion, has the same sign as r²SCAN+rVV10."}, {"quantity": "reaction energy with all the products on the surface, from the surface before it", "eV": {"r²SCAN+rVV10": 0.49, "optB88-vdW": 0.51, "rev-vdW-DF2": 0.47, "RPBE": 0.54}, "agreement": "The slab's 3 methods with dispersion agree on the sign, and span 0.04 eV, or 8% of r²SCAN+rVV10's value. RPBE, without dispersion, has the same sign as r²SCAN+rVV10."}], "states": [{"state": "the path's start", "is": "a minimum", "energy_eV": 0.0, "lengths_Å": {"Si99–C104": 1.91, "C104–W84": 2.61}}, {"state": "the saddle", "is": "a saddle", "energy_eV": 0.7, "lengths_Å": {"Si99–C104": 2.4, "C104–W84": 2.35}, "imaginary_wavenumber_per_cm": 226, "bonded_neighbours_Å": {"W84": "C104 2.35, Si99 2.59, 10 W at 2.66 to 3.20", "Si99": "C100 1.89, C108 1.91, C104 2.40, W64 2.53, W84 2.59, W81 2.69", "C104": "H105 1.09, H106 1.10, H107 1.12, W84 2.35, Si99 2.40"}, "bader_charges_e": {"W84": 0.22, "Si99": 1.39, "C104": -0.47}, "work_function_eV": 3.52, "dipole_e_Å": 1.26, "other_bonds_since_the_reactants": "W84–H107 parted"}, {"state": "the path's end", "is": "a minimum", "energy_eV": 0.49, "lengths_Å": {"Si99–C104": 2.9, "C104–W84": 2.27}, "bonded_neighbours_Å": {"W84": "C104 2.27, Si99 2.63, 10 W at 2.64 to 3.21", "Si99": "C100 1.89, C108 1.92, W64 2.48, W84 2.63, W81 2.69", "C104": "H105 1.09, H106 1.09, H107 1.14, W84 2.27, W83 2.43"}, "bader_charges_e": {"W84": 0.26, "Si99": 1.21, "C104": -0.48}, "work_function_eV": 3.56, "dipole_e_Å": 1.23, "other_bonds_since_the_reactants": "W83–C104 and W83–H107 formed, and W84–H107 parted"}], "vibrations_at_its_top": {"method": "r²SCAN+rVV10, harmonic, with imaginary wavenumbers written as negative", "moving_atoms": "CH5SiW", "zero_point_energy_less_the_reactants_eV": -0.04, "wavenumbers_per_cm": [3078, 2999, 2727, 2624, 2514, 1437, 1374, 1249, 1170, 1165, 1007, 936, 713, 606, 489, 438, 362, 326, 234, 183, 162, 138, 130, -218]}, "positions_Å": {"the saddle": "W64 2.32 3.82 12.64; W81 -0.19 2.75 12.71; W84 2.50 1.07 12.71; Si99 1.62 2.51 14.68; C100 2.50 3.13 16.23; C104 2.63 0.34 14.95; H105 3.41 0.84 15.53; H106 1.77 0.14 15.60; H107 3.10 -0.66 14.81; C108 -0.15 2.24 15.34", "the path's end": "W64 2.31 3.84 12.64; W81 -0.20 2.76 12.70; W83 2.73 -1.57 12.79; W84 2.51 1.06 12.74; Si99 1.62 2.59 14.68; C100 2.58 2.80 16.30; C104 2.77 -0.07 14.70; H105 3.51 0.54 15.21; H106 1.92 -0.23 15.36; H107 3.36 -1.04 14.71; C108 -0.15 2.32 15.36"}}], "rates": {"about": "Rates are by transition-state theory, from each named method's energies on r²SCAN+rVV10's structures, with a value for each temperature. The spread is the range of the methods' logarithms. rev-vdW-DF2 and optB88-vdW are close kin, so their agreement shows little. Gases are ideal, with their translation, rigid rotation, symmetry number and spin. Calculated vibrations are r²SCAN+rVV10's harmonic ones, of the whole molecule and of the surface's light atoms that it engages. A small imaginary one counts as real, and any under 50 cm⁻¹ is raised to that. Estimated vibrations come from a rule of ours, which turns a gas's rigid motions into soft vibrations and is fitted to calculated ones, so their prefactors are only typical ones. On 919 calculated states, most of them outside that fit, it misses the free energy's thermal part by 12% on average (about 13-fold in a rate at 280 °C), and by far more with bulky ligands, so it's shifted to match a like calculated state where there is one. “At once” marks a constant over kT/h, about 10¹³ s⁻¹, where this theory fails and no spread is given. A reaction's rate is how fast an unreacted site is converted for good, if that were its only reaction. A product can fall back until its by-product leaves, or until a further step uses it up, which is assumed to take a second. Only the time that a site spends unreacted is counted, so a rate can exceed that step's. Tunnelling, other conformers and a weakly bound molecule's free gliding are left out, so the spread isn't the whole error. These are single steps on an ideal face, and not rates of growth.", "celsius": [150, 250, 350, 450], "reactions": [{"equation": "C₃H₉Si* → CH₃* + C₂H₆Si*", "note": "By r²SCAN+rVV10 at 150 °C its product mostly falls back, so its rate rests on the assumed further step, and would be higher if that is quicker, as when its parts move apart on the metal or one of them desorbs.", "vibrations": "calculated and estimated", "over_its_transition_state": {"log10_prefactor_per_second_at_250_C": 13.2, "arrhenius_activation_energy_eV_at_250_C": {"r²SCAN+rVV10": 0.7, "rev-vdW-DF2": 0.66, "optB88-vdW": 0.69}, "log10_rate_constant_per_second": {"r²SCAN+rVV10": [4.9, 6.5, 7.6, 8.3], "rev-vdW-DF2": [5.3, 6.8, 7.8, 8.6], "optB88-vdW": [5.0, 6.5, 7.6, 8.4], "spread": [0.4, 0.3, 0.2, 0.3]}}, "log10_reverse_rate_constant_per_second": {"r²SCAN+rVV10": [10.4, 11.0, 11.4, 11.7], "rev-vdW-DF2": [10.6, 11.1, 11.5, 11.8], "optB88-vdW": [10.7, 11.2, 11.6, 11.8], "spread": [0.3, 0.2, 0.2, 0.1]}, "log10_rate_of_first_reaching_its_product_per_site_per_second": {"r²SCAN+rVV10": [4.9, 6.5, 7.6, 8.3], "rev-vdW-DF2": [5.3, 6.8, 7.8, 8.6], "optB88-vdW": [5.0, 6.5, 7.6, 8.4], "spread": [0.4, 0.3, 0.2, 0.3]}, "log10_rate_per_site_per_second": {"r²SCAN+rVV10": [-5.5, -4.5, -3.8, -3.4], "rev-vdW-DF2": [-5.3, -4.3, -3.7, -3.2], "optB88-vdW": [-5.7, -4.7, -4.0, -3.5], "spread": [0.4, 0.4, 0.3, 0.3]}}]}, "notes_on_the_results": {"doubts": ["In C₃H₉Si* → CH₃* + C₂H₆Si* nothing was followed to the gas. Its products lie where the path ended, which may be far above their lowest places. So the molecule may decompose nearly as fast as it crosses that top."]}, "run_times": ["r²SCAN+rVV10 relaxation, with the learned potential PET-MAD choosing the steps (126 atoms): 142 s on 16 vCPUs (AMD EPYC).", "r²SCAN+rVV10 single point, with a search for lower electronic states, 4 runs (126 atoms): 1,012 to 1,438 s each on 16 vCPUs (AMD EPYC, Intel Xeon).", "search for the step's paths with the learned potential PET-MAD and D3(BJ) (126 atoms): 1,463 s on 32 vCPUs (AMD EPYC).", "r²SCAN+rVV10 search for saddles and their ends in the DFT code, with the learned potential PET-MAD choosing the steps (126 atoms): 2,938 s on 16 vCPUs (Intel Xeon).", "rev-vdW-DF2 single point, with a search for lower electronic states (126 atoms): 476 s on 16 vCPUs (AMD EPYC).", "optB88-vdW single point, with a search for lower electronic states (126 atoms): 433 s on 16 vCPUs (AMD EPYC).", "RPBE single point, with a search for lower electronic states (126 atoms): 475 s on 16 vCPUs (AMD EPYC).", "rev-vdW-DF2 single points on 2 structures in the DFT code, with a search for lower electronic states (126 atoms): 1,507 s on 16 vCPUs (AMD EPYC).", "optB88-vdW single points on 2 structures in the DFT code, with a search for lower electronic states (126 atoms): 1,662 s on 16 vCPUs (Intel Xeon).", "RPBE single points on 2 structures in the DFT code, with a search for lower electronic states (126 atoms): 748 s on 16 vCPUs (AMD EPYC).", "r²SCAN+rVV10 force constants by finite differences in the DFT code, 4 runs (126 atoms): 873 to 2,300 s each on 16 vCPUs (AMD EPYC)."]}